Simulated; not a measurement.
{"fragment": "CHCHCHCC", "formula": "C5H3", "face": "Al₃Ta(110)", "about": "Part of a network of reactions for the thermal atomic layer deposition of Al3Ta on itself. The slab was cut from the crystal at rev-vdW-DF2's lattice (a = 3.846, c = 8.550 Å), and is 8.1 Å thick, with its lowest 57% of atoms held and Al outermost. In rev-vdW-DF2 it had the lowest surface energy of 23 endings of 9 low-index faces that aren't polar, each in its smallest cell, at chemical potentials midway between those of the film's equilibria with its two neighbouring solids. In rev-vdW-DF2's tests of this slab with Cl, CO and an adatom, a finer k-mesh than the energies' moved an energy of adsorption by up to 0.01 eV (0.7%), a wider cell (where the site was the same) by 0.01 eV (0.6%), and more held layers by 0.04 eV (2.3%), where the percentages are of those energies' mean size.", "method": "Plane-wave PAW DFT. rev-vdW-DF2 made the structures and vibrations, from starts that learned potentials proposed, and r²SCAN+rVV10, optB88-vdW and RPBE are single points on those structures. optB88-vdW is close kin to rev-vdW-DF2, so their agreement shows little, and RPBE has no dispersion, so it binds large fragments too weakly. A star marks what is adsorbed. Each fragment is alone in its cell on a clean face, where a film that grows is crowded and rough. Energies are electronic, with no zero-point energy unless they say so. The slab is Al66Ta18, with its lowest 48 atoms held, in a cell of 1.40 nm² by 25 Å, with a dipole correction. Its k-mesh is 2×2 shifted for structures and 3×3 for energies, which are extrapolated from a Gaussian smearing of 0.2 eV. Each energy had a search for lower electronic states. rev-vdW-DF2's also tested for a magnet, and the other methods have spin only where it found one. Free molecules and solids were relaxed in rev-vdW-DF2 too, in cells and meshes of their own, and each method has one cutoff for them and the slab. Atoms count as bonded within 1.22 times the sum of their covalent radii plus 0.1 Å, and hollows of different stacking aren't told apart. Wavenumbers are with the slab held still, so by the reduced mass the stretch of a bond to one of its atoms is too low, by up to about half where that atom is much the lighter.", "search": "The learned potential PET-MAD relaxed 112 starts, which were made by docking it at random sites. It then tried 96 changes to the lowest. Another learned potential relaxed 144 more starts. DFT relaxed 4 of the proposed structures.", "known_errors": ["Against 9 binding energies of H, O and small molecules on Ru, Rh and Ir, derived from measurements, the mean absolute error was 0.33 eV (29% of the mean size) in rev-vdW-DF2, 0.49 (43%) in r²SCAN+rVV10, 0.33 (29%) in optB88-vdW and 0.29 (25%) in RPBE. In rev-vdW-DF2, all of them were too strong. RPBE's error is mostly that of NH₃ and two alkanes, which it binds too weakly or not at all. In rev-vdW-DF2, 7 differences between them of over 0.2 eV (0.61 on average) were 25% off, and 100% had the right sign. So rev-vdW-DF2 missed our pass mark (0.2 eV and 25%, with differences under 50% off and 85% right in sign). Trends between faces are barely tested. No measured case had a halogen, a precursor or a large ligand, or was on Mo or a compound.", "A random 75 early fragments were searched again, about three times as hard and from another seed. In rev-vdW-DF2 that found a state over 0.1 eV lower (3% of a mean formation energy) in 6 of them, by at most 0.8 eV. The larger ones among them had had about 50 to 65 starts on PET-MAD, where later ones have 112."], "first_starts_that_became_something_else_on_PET-MAD": {"cyclo[CH(CC)CHCH]*": 2, "cyclo[CCCHCHCH]*": 1}, "formation_energy_eV": {"reaction": "5 CH4(g) → CHCHCHCC* + 8.5 H2(g)", "rev-vdW-DF2": 6.42, "r²SCAN+rVV10": 7.25, "optB88-vdW": 6.27, "RPBE": 7.84, "range": "1.57 eV, 23% of their mean size (0.98 eV without RPBE)", "signs": "agree"}, "in_rev-vdW-DF2": {"bonded": "C to 2 Al and 1 Ta; C to 1 Ta; C to 2 Al", "bonds_to_the_slab_Å": {"C1–Al(s)": [1.93, 1.93], "C1–Ta(s)": [2.43], "C2–Ta(s)": [2.4], "C7–Al(s)": [2.06, 2.07]}, "own_bonds_Å": {"C1–C2": 1.35, "C2–C3": 1.38, "C3–H4": 1.09, "C3–C5": 1.41, "C5–H6": 1.1, "C5–C7": 1.4, "C7–H8": 1.1}, "bader_charge_e": -3.01, "bader_charges_e": {"C1": -1.5, "C2": -0.38, "C3": -0.02, "H4": 0.02, "C5": -0.03, "H6": 0.03, "C7": -1.13, "H8": 0.0}, "work_function_eV": {"clean": 4.01, "with_it": 3.98}, "d_band_centre_of_the_bonded_atoms_when_clean_eV": 0.47, "largest_move_of_a_slab_atom_Å": 0.24, "wavenumbers_cm-1": "66 175 237 265 298 312 431 462 509 569 746 751 810 956 976 1088 1162 1227 1376 1427 1567 2990 3012 3046", "poses_and_their_eV_above_it_on_the_structures_mesh": [["C to 2 Al and 1 Ta; C to 1 Ta; C to 2 Al", 0.0], ["C to 3 Al and 1 Ta; C to 1 Al; C to 2 Al", 0.16], ["C to 3 Al and 1 Ta; C to 1 Al; C to 2 Al", 0.2], ["C to 2 Al and 1 Ta; C to 1 Al and 1 Ta; C to 2 Al", 0.38]], "structure_Å": "C1 0.00 0.00 0.87; C2 0.01 -1.29 1.29; C3 0.04 -1.92 2.51; H4 0.06 -1.30 3.41; C5 0.04 -3.32 2.65; H6 0.08 -3.72 3.67; C7 -0.01 -4.21 1.57; H8 0.00 -5.28 1.84; Ta(s) 0.00 -1.39 -1.11; Al(s) -1.53 0.86 0.08; Al(s) 1.53 0.86 0.07; Al(s) 1.37 -3.65 0.13; Al(s) -1.37 -3.65 0.13"}, "run_times": ["a search for a fragment's poses with the learned potential PET-MAD (92 atoms): 940 s on 16 vCPUs (Intel Xeon).", "relaxations with a learned potential, and not DFT (92 atoms): 14 s on one shared H100.", "rev-vdW-DF2 relaxation of a slab, 5 runs (84 to 92 atoms): 35 to 385 s each on 16 vCPUs (AMD EPYC, Intel Xeon).", "rev-vdW-DF2 single point on a slab, with a search for lower electronic states, 3 runs (84 to 92 atoms): 18 to 418 s each on 16 vCPUs (AMD EPYC).", "r²SCAN+rVV10 single point on a slab, with a search for lower electronic states, 2 runs (84 to 92 atoms): 126 to 525 s each on 16 vCPUs (AMD EPYC, Intel Xeon).", "optB88-vdW single point on a slab, with a search for lower electronic states, 2 runs (84 to 92 atoms): 29 to 78 s each on 16 vCPUs (AMD EPYC).", "RPBE single point on a slab, with a search for lower electronic states, 2 runs (84 to 92 atoms): 28 to 348 s each on 16 vCPUs (AMD EPYC, Intel Xeon).", "rev-vdW-DF2 force constants of an adsorbate by finite differences in the DFT code, 2 runs (92 atoms): 506 to 1,292 s each on 16 vCPUs (Intel Xeon)."]}